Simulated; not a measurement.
{"formula": "LaHfCu", "space_group": "P4/nmm", "property": "orbital make-up of the electronic states", "method": {"name": "r²SCAN, with Löwdin's projections of the states", "program": "our DFT code", "known_error": "In our tests on 61 crystals, our DFT code and VASP agreed within 0.05 eV on a centre and 1 point on a share nine times in ten, but another choice of orbitals often changes a share by 10 to 60% of itself, and typically moves a centre by 0.1 eV, or by 0.3 for an early metal's d and 0.7 for a metal's p."}, "notes": ["Our DFT code projects the states on free atoms' orbitals, made orthogonal by Löwdin's method, and our own script averages over energy, so counts and shares are approximate.", "A shell's centre is the mean energy of the middle 80% of its filled states, over all its element's atoms, and its marks are the means around their 10% and 90% points. Its count includes its share of the bonds, so a formally empty shell has one too.", "Energies are from the Fermi level, and states are counted down to −12 eV, or −17 for La 5d and Hf 5d. A shell may have gaps between its marks, so its centre is a mean and needn't be a level. Weight in a distant band can pull a mark far out, and the centre too.", "Densities of states are of both spins, and are converged to about 5%, except beside narrow peaks and in dips. Those at the Fermi level are averaged over about 0.1 eV, so beside a steep edge they take in its tail.", "The rest of the states lies in shells that aren't named, such as most elements' outer s, or in no orbital, as between the atoms. Most metals' empty p shells aren't projected on, so their neighbours' counts and shares take in part of that weight.", "The d shell of La is wide enough to take in part of the neighbours' states, so its weight in the filled states and at the Fermi level can be too high.", "The f shell of La is empty in the free atom, so its count is mixed in from other states, and its weight in the filled states and at the Fermi level depends much on the projection.", "These states are calculated without spin–orbit coupling, which would split Hf 5d."], "structure": {"origin_choice": 2, "cell": {"a": 3.338, "c": 12.41}, "sites": [["La", "2c", 0.25, 0.25, 0.1319], ["Hf", "2c", 0.25, 0.25, 0.421], ["Cu", "2c", 0.25, 0.25, 0.6926]], "relaxed_in": "r²SCAN", "starting_structure": "a calculated one from the Alexandria database"}, "values": {"filled_shells": {"La 5d": {"electrons_per_atom": 2.4, "centre_eV": -1.19, "lower_mark_eV": -3.7, "upper_mark_eV": -0.2}, "La 4f": {"electrons_per_atom": 0.1, "centre_eV": -1.0, "lower_mark_eV": -3.4, "upper_mark_eV": -0.1}, "Hf 5d": {"electrons_per_atom": 3.1, "centre_eV": -1.82, "lower_mark_eV": -4.1, "upper_mark_eV": -0.4}, "Cu 3d": {"electrons_per_atom": 9.6, "centre_eV": -3.37, "lower_mark_eV": -3.8, "upper_mark_eV": -2.7}}, "states_at_the_fermi_level_per_eV_per_atom": 0.88, "mean_states_per_eV_per_atom_in_ranges_from_the_fermi_level": {"−1.5 to 0 eV": 0.96, "−0.3 to 0 eV": 0.99, "0 to 0.3 eV": 0.84, "0 to 1.5 eV": 0.97}, "shares_at_the_fermi_level_percent": {"La 5d": 47, "Hf 5d": 25, "La 4f": 5, "Cu 3d": 4, "the rest": 19}, "states_at_the_fermi_level_per_eV_per_atom_of_its_element": {"La 5d": 1.23, "La 4f": 0.13, "Hf 5d": 0.67, "Cu 3d": 0.1}}, "ground_state": {"method": "r²SCAN", "program": "our DFT code", "energy_above_hull_meV_per_atom": 64, "magnetic_order": "none"}, "notes_on_the_results": {"notes": ["Within 1.5 eV of the Fermi level the density of states, per eV and atom and averaged over about 0.1 eV, is highest (1.44) at −0.80 eV. Within 1.5 eV of the Fermi level it is lowest (0.43) at the lower end of that range."]}, "run_times": {"this_property": ["Our DFT code, r²SCAN single point with density of states (6 atoms, 363 k-points, 2,400-point k-mesh for the density of states): 32 s on 4 vCPUs (AMD EPYC)."]}}